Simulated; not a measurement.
{"formula": "Zn2Fe3CrO8", "space_group": "R-3m", "property": "magnetic ground state among collinear orders", "method": {"name": "r²SCAN+U (U = 2.5 eV on Fe and 1 eV on Cr)", "program": "dft", "known_error": "On oxides and halides with a U in our tests, it told rightly whether a magnet has a net moment or is an antiferromagnet in 158 of 184, missed measured ordered moments by 0.3 μB on average, and gave an order to 10 of 11 that really have none. Its competing phases and elements may have used one too. Put on one zero, their energies agreed within 0.13 meV per atom in nine of ten, but about one magnetic run in fifty ended in another state."}, "notes": ["The moments are spins alone, and a site's is that within a sphere whose radius is about 0.4 of its atom's shortest bond.", "A label such as O1 counts that element's sites, in the structure's order.", "In our tests on oxides, the gap in r²SCAN with a U missed measured ones by 0.5 eV on average, and was about as often too wide as too narrow."], "caution": "Some of these results are doubtful; see the notes after them.", "values": {"magnetic_order": "ferrimagnetic", "kind_of_order_is_decided_in_this_method": true, "net_moment_μB_per_formula_unit": 12.0, "magnetisation_T": 0.94, "site_moments_μB": {"Fe": 4.01, "Cr": -2.44, "O1": 0.3, "O2": 0.2}, "list_of_orders": [{"order": "the ground state's order (spins opposed in none of the Fe–Fe pairs at 2.98 Å, all of the Cr–Fe pairs at 2.98 Å and all at 5.16 Å)", "energy_meV_per_magnetic_atom": -27}, {"order": "spins opposed in none of the Fe–Fe pairs at 2.98 Å, half of the Cr–Fe pairs at 2.98 Å and half at 5.16 Å", "energy_meV_per_magnetic_atom": -21}, {"order": "spins opposed in 2/3 of the Fe–Fe pairs at 2.98 Å, 2/3 of the Cr–Fe pairs at 2.98 Å and 1/3 at 5.16 Å", "energy_meV_per_magnetic_atom": -20}, {"order": "parallel spins", "energy_meV_per_magnetic_atom": 0}]}, "structure": {"cell": {"a": 5.958, "c": 14.552}, "sites": [["Zn", "6c", 0, 0, 0.3745], ["Fe", "9d", 0.5, 0, 0.5], ["Cr", "3a", 0, 0, 0], ["O", "6c", 0, 0, 0.2399], ["O", "18h", 0.1522, 0.8478, 0.0851]], "relaxed_in": "r²SCAN+U (U = 2.5 eV on Fe and 1 eV on Cr)", "starting_structure": "a calculated one from the Materials Project"}, "ground_state": {"method": "r²SCAN+U", "program": "dft", "energy_above_hull_meV_per_atom": 0}, "notes_on_the_results": {"notes": ["By their coarse meshes of k-points, the list's energies can be several meV off.", "Spins are opposed in all of the Cr–Fe pairs at 2.97 Å and in none of the Fe–Fe pairs at 2.98 Å.", "This is the lowest state found from ten collinear starts. The list's distances and energies, per Fe or Cr atom, are from rougher runs with fewer k-points, on the structure relaxed from parallel spins. With the two compared states relaxed and with the full k-points, this state lies 28 meV per Fe or Cr atom below parallel spins. The list leaves out further states, from −13.2 up."]}}